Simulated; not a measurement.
{"formula": "C8H10Li4O13", "space_group": "C222_1", "property": "Bader charges", "method": {"name": "r²SCAN+rVV10, with Bader's analysis of the density", "program": "our DFT code", "known_error": "In our tests on over 100 crystals, our DFT code's and VASP's mean charges of an element differed by 0.01 e in the median, and by about 0.3 e at most, in perchlorates, where our DFT code's match a calculation with all the electrons."}, "notes": ["Sites are numbered by element in the order of the structure's list, and are given only where an element's atoms differ by 0.05 e or more.", "A Bader charge is not an oxidation state: in a salt it's usually smaller, and in an alloy it also counts how the atoms share the space.", "Our own script averages the atoms' charges, and gives any maximum of the density on a bond between two like atoms of a non-metal or metalloid to those atoms.", "The remaining notes are on the crystal's structure and ground state.", "The gap in r²SCAN+rVV10 is typically 20 to 30% too narrow, by our tests."], "structure": {"cell": {"a": 5.538, "b": 9.275, "c": 24.371}, "sites": [["Li", "8c", 0.1646, 0.2378, 0.3043], ["Li", "8c", 0.2562, 0.2124, 0.5327], ["H", "8c", 0.0342, 0.439, 0.9374], ["H", "8c", 0.1177, 0.4249, 0.231], ["H", "8c", 0.1358, 0.4636, 0.6638], ["H", "8c", 0.2333, 0.0911, 0.9207], ["H", "8c", 0.2796, 0.2586, 0.1619], ["C", "8c", 0.0003, 0.033, 0.6765], ["C", "8c", 0.0458, 0.0614, 0.4408], ["C", "8c", 0.1849, 0.0599, 0.1468], ["C", "8c", 0.1971, 0.0242, 0.0847], ["O", "4b", 0, 0.3618, 0.25], ["O", "8c", 0.039, 0.1669, 0.8223], ["O", "8c", 0.0626, 0.177, 0.4674], ["O", "8c", 0.125, 0.3893, 0.5599], ["O", "8c", 0.1278, 0.207, 0.1533], ["O", "8c", 0.1813, 0.0287, 0.3029], ["O", "8c", 0.2174, 0.0252, 0.5682]], "relaxed_in": "r²SCAN+rVV10", "starting_structure": "a measured one from the Crystallography Open Database"}, "values": {"mean_charges_e": {"Li": 0.91, "H": 0.42, "C": 1.13, "O": -1.29}, "charges_of_unlike_sites_e": {"H1": 0.65, "H2": 0.64, "H3": 0.07, "H4": 0.08, "H5": 0.65, "C1": 1.74, "C2": 1.73, "C3": 0.52, "C4": 0.54, "O1": -1.34, "O2": -1.32, "O3": -1.33, "O4": -1.24, "O5": -1.24, "O6": -1.3, "O7": -1.31}, "mean_basin_volumes_Å3": {"Li": 3.2, "H": 3.5, "C": 5.4, "O": 16.9}}, "ground_state": {"method": "r²SCAN+rVV10", "program": "our DFT code", "energy_above_hull_meV_per_atom": 118, "magnetic_order": "none"}, "run_times": {"this_property": ["Our DFT code, r²SCAN+rVV10 single point with Bader charges (70 atoms, 60 k-points): 46 s on 16 vCPUs (AMD EPYC)."]}}